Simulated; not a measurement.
{"step": "Ru(cymene)(tmm)* → Ru(cymene)* + tmm*", "abbreviations": {"tmm": "trimethylenemethane, C4H6", "cymene": "p-cymene, C10H14"}, "face": "Ru(0001)", "about": "Part of a network of reactions for the thermal atomic layer deposition of Ru on itself. The slab was cut from the crystal at rev-vdW-DF2's lattice (a = 2.711, c = 4.276 Å), and is 6.4 Å thick, with its lowest 50% of atoms held. In rev-vdW-DF2's tests of this slab with Cl, CO and an adatom, a finer k-mesh than the energies' moved an energy of adsorption by up to 0.01 eV (0.5%), a wider cell (where the site was the same) by 0.01 eV (0.6%), and more held layers by 0.07 eV (3.3%), where the percentages are of those energies' mean size.", "method": "Plane-wave PAW DFT in our DFT code. rev-vdW-DF2 made the structures and vibrations, from starts that learned potentials proposed, and r²SCAN+rVV10, optB88-vdW and RPBE are single points on those structures. optB88-vdW is close kin to rev-vdW-DF2, so their agreement shows little, and RPBE has no dispersion, so it binds large fragments too weakly. A star marks what is adsorbed. Each fragment is alone in its cell on a clean face, where a film that grows is crowded and rough. Energies are electronic, with no zero-point energy unless they say so. The slab is Ru100, with its lowest 50 atoms held, in a cell of 1.59 nm² by 25 Å, with a dipole correction. Its k-mesh is 2×2 shifted for structures and 3×3 shifted for energies, which are extrapolated from a Gaussian smearing of 0.2 eV. Each energy had a search for lower electronic states. rev-vdW-DF2's also tested for a magnet, and the other methods have spin only where it found one. Wavenumbers are with the slab held still, so by the reduced mass the stretch of a bond to one of its atoms is too low, by up to about half where that atom is much the lighter. Reactants and products are each at their lowest found, and apart, from runs that aren't among those timed here. For a metal complex that any cycle doses, a whole silane, H2, O2, O3 and N2O, that is only among the forms in which it lands from the gas. Free molecules and solids were relaxed in rev-vdW-DF2 too, in cells and meshes of their own, and each method has one cutoff for them and the slab. Atoms count as bonded within 1.22 times the sum of their covalent radii plus 0.1 Å, and hollows of different stacking aren't told apart.", "search": "The learned potential PET-MAD began 64 scans, and refined the lowest. Another learned potential climbed from 32 copies of the lowest tops. DFT tried 1 of the lowest paths, and a lower one may exist. Moves between sites and conformers are taken to be faster than the step. One calculator jumped between all these structures, which is the likely cause of any warning on its trajectory's energy.", "known_errors": ["Against 15 barriers of small molecules on Ru, Rh, Ir and NiAl, derived from measurements (three are those of functionals that match molecular beams, one of them RPBE), the mean absolute error was 0.41 eV (46% of the mean size) in rev-vdW-DF2, 0.50 (55%) in r²SCAN+rVV10, 0.35 (39%) in optB88-vdW and 0.16 (18%) in RPBE. On average rev-vdW-DF2 put the 7 from the gas 0.56 eV (77%) too low, the 5 splittings on the surface 0.29 eV (31%) too low and the 3 recombinations 0.28 eV (22%) too high. In rev-vdW-DF2, 29 differences between them of over 0.2 eV (0.87 on average) were 58% off, and 86% had the right sign. So rev-vdW-DF2 missed our pass mark (0.2 eV and 25%, with differences under 50% off and 85% right in sign). RPBE met it. Trends between faces are barely tested. No measured case had a halogen, a precursor or a large ligand, or was on Mo or a silicide.", "In all 26 whole reactions that were checked against tabulated enthalpies (of metal halides, carbonyls and RuO₄), all four methods put the way from the gaseous precursor to the film too far uphill, by a mean 1.6 to 1.9 eV a molecule (47% to 57% of the mean size). Their spread doesn't show this error, and how it's shared among the steps is unknown.", "A random 162 steps were searched again on PET-MAD alone, about three times as hard and from another seed. In rev-vdW-DF2 its top was over 0.1 eV lower (about 14% of a typical barrier) in 24, and that much higher in 11. Only 10 of the lower ones were converged saddles that lead to the products, and those were at most 0.5 eV lower.", "As a test of the program alone, VASP made r²SCAN+rVV10 single points on the same structures for 1099 steps of smaller fragments without spin. Its barriers differed from our DFT code's by a mean 0.004 eV (0.6% of their mean size), and by at most 0.03."], "outcome": "On the lowest proposed path DFT couldn't converge this step's saddle, so the barrier is only an estimate, which may be too high or too low. The top is no stationary point: DFT relaxed it with its reacting coordinates held where PET-MAD's path was highest, and with springs on any other bond within the adsorbate that was about to part. Its distances from the slab were held too, as a first relaxation slid away from that point or was otherwise unsound. ", "reaction_energy_eV": {"rev-vdW-DF2": -2.98, "r²SCAN+rVV10": -3.1, "optB88-vdW": -3.09, "RPBE": -3.28, "range": "0.30 eV, 10% of their mean size (0.12 eV without RPBE)", "signs": "agree"}, "in_rev-vdW-DF2": {"apart": {"Ru(cymene)(tmm)*": "C to 1 Ru (×3); H to 1 Ru", "Ru(cymene)*": "Ru to 3 Ru", "tmm*": "C to 1 Ru (×3)"}, "at_the_top": {"bonds_to_the_slab_Å": {"Ru1–Ru(s)": [2.83], "C2–Ru(s)": [2.15, 2.29], "C5–Ru(s)": [2.4], "C9–Ru(s)": [2.11]}, "own_bonds_Å": {"Ru1–C2": 2.28, "Ru1–H3": 1.92, "C2–H3": 1.22, "Ru1–C5": 2.12, "C2–C5": 1.55, "C5–C6": 1.42, "Ru1–C9": 2.23, "C5–C9": 1.48, "Ru1–H10": 1.89, "C9–H10": 1.21, "Ru1–C16": 2.33, "C12–C16": 1.5, "Ru1–C17": 2.27, "C16–C17": 1.43, "Ru1–C19": 2.26, "C17–C19": 1.41, "Ru1–C21": 2.26, "C19–C21": 1.42, "C21–C22": 1.51, "C22–C24": 1.54, "C22–C28": 1.52, "Ru1–C32": 2.23, "C21–C32": 1.43, "Ru1–C34": 2.33, "C16–C34": 1.42, "C32–C34": 1.42}, "bader_charge_e": -0.11, "bader_charges_e": {"Ru1": 0.56, "C2": -0.36, "C5": -0.14, "C6": -0.09, "C9": -0.27, "C12": 0.04, "C16": -0.05, "C17": -0.09, "C19": -0.08, "C21": -0.07, "C22": 0.06, "C24": 0.02, "C28": 0.0, "C32": -0.09, "C34": -0.06}, "work_function_eV": {"clean": 5.29, "with_it": 3.76}, "d_band_centre_of_the_bonded_atoms_when_clean_eV": -1.46, "moment_of_the_cell_μB": 0.3, "largest_move_of_a_slab_atom_Å": 0.09, "wavenumbers_cm-1": "30 41 47 55 69 76 92 106 111 126 143 168 188 211 219 231 253 273 275 296 330 345 359 380 382 396 423 434 478 499 517 529 541 612 631 651 652 673 689 736 790 816 851 874 877 902 917 920 925 928 941 970 985 994 1013 1016 1028 1078 1101 1122 1127 1143 1164 1185 1196 1209 1246 1260 1276 1294 1342 1353 1365 1366 1372 1414 1418 1426 1430 1440 1443 1446 1463 1472 1519 1778 1895 2623 2910 2930 2944 2963 2977 2994 2997 3001 3003 3009 3011 3029 3053 3072 3084 3094 3155"}}, "notes": ["Ru(cymene)(tmm)* is taken as it lands from the gas, with no full bond from its Ru to the slab. A form with one may be much lower, and may be the one in which it lands on another face.", "Whatever has over nine atoms other than H is in a wider cell than the rest. Each energy is taken against its own cell's clean slab.", "In RPBE the reactant lies above the free molecule at this structure, so that method's rates here mean little."], "run_times": ["a search for a fragment's poses with the learned potential PET-MAD (135 atoms): 1,266 s on 16 vCPUs (AMD EPYC).", "a search for a step's saddles with the learned potential PET-MAD (135 atoms): 7,421 s on 16 vCPUs (AMD EPYC).", "rev-vdW-DF2 search for a saddle and its ends in our DFT code, with the learned potential PET-MAD choosing the steps (135 atoms): 28,926 s on 16 vCPUs (AMD EPYC).", "rev-vdW-DF2 relaxation of a slab in our DFT code (100 atoms): 82 s on 16 vCPUs (AMD EPYC).", "rev-vdW-DF2 single point on a slab in our DFT code, with a search for lower electronic states, 2 runs (100 atoms): 47 to 779 s each on 16 vCPUs (AMD EPYC).", "r²SCAN+rVV10 single point on a slab in our DFT code, with a search for lower electronic states (100 atoms): 266 s on 16 vCPUs (AMD EPYC).", "optB88-vdW single point on a slab in our DFT code, with a search for lower electronic states (100 atoms): 78 s on 16 vCPUs (AMD EPYC).", "RPBE single point on a slab in our DFT code, with a search for lower electronic states (100 atoms): 54 s on 16 vCPUs (AMD EPYC).", "searches for saddles and their ends with a learned potential, and not DFT (135 atoms): 30 s on one shared H100.", "rev-vdW-DF2 relaxation of a held top in our DFT code, with the learned potential PET-MAD choosing the steps (135 atoms): 564 s on 16 vCPUs (AMD EPYC).", "rev-vdW-DF2 single point on a slab in our DFT code, with a search for lower electronic states (135 atoms): 637 s on 32 vCPUs (Intel Xeon).", "r²SCAN+rVV10 single point on a slab in our DFT code, with a search for lower electronic states (135 atoms): 1,094 s on 32 vCPUs (Intel Xeon).", "optB88-vdW single point on a slab in our DFT code, with a search for lower electronic states (135 atoms): 1,014 s on 32 vCPUs (Intel Xeon).", "RPBE single point on a slab in our DFT code, with a search for lower electronic states (135 atoms): 478 s on 32 vCPUs (Intel Xeon).", "rev-vdW-DF2 force constants of an adsorbate by finite differences in our DFT code, 6 runs (135 atoms): 2,415 to 11,649 s each on 16 vCPUs (AMD EPYC, Intel Xeon)."]}